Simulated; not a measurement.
{"formula": "BaAg5", "space_group": "P6/mmm", "property": "surface energy and work function", "of": {"face": "(1 0 -1 0)", "terminations": ["Ag, with 2 Ag at 0.84 Å beneath it as cut", "BaAg, with Ag at 1.69 Å beneath it as cut"]}, "method": {"name": "r²SCAN on a slab", "program": "dft", "known_error": "In our r²SCAN tests, work functions were 0.2 eV too low on average and up to 0.7 (37 faces of 16 crystals), and five elements' mean surface energies within 21% of measurement; compounds' are untested."}, "notes": ["The surface stress is rough: in our test on one face of a metal, it went from 0.8 to 1.9 N/m with the mesh and the thickness.", "The cut breaks 26.1 Ba–Ag (3.38 to 3.72 Å) and 18.6 Ag–Ag (2.85 to 3.38 Å) bonds per nm², for the two new faces together.", "The slab's two sides differ, so its energy and stress are their means, and any pair of numbers is in the order of the terminations.", "The slab is bare and stoichiometric. A learned potential (PET-OMat) chose its cut and starting positions, from which r²SCAN relaxed it, with its middle held. A reconstruction may have been missed, and no other thickness was tried."], "values": {"mean_surface_energy_J_per_m2": 0.69, "work_function_eV": [4.13, 2.69], "mean_tensile_surface_stress_averaged_over_directions_N_per_m": 0.9, "outer_atoms_move_out_from_slab_middle_A": [{"Ag": -0.18}, {"Ag": -0.08, "Ba": 0.1}]}, "structure": {"cell": {"a": 5.851, "c": 4.589}, "sites": [["Ba", "1a", 0, 0, 0], ["Ag", "2c", "1/3", "2/3", 0], ["Ag", "3g", 0.5, 0, 0.5]], "relaxed_in": "r²SCAN", "starting_structure": "a measured one from the Crystallography Open Database", "slab": {"atoms": 18, "thickness_A": 15.2, "surface_cell": {"a": 4.59, "b": 5.85, "gamma": 90.0}}}, "ground_state": {"method": "r²SCAN", "program": "dft", "energy_above_hull_meV_per_atom": 0, "magnetic_order": "none"}, "notes_on_the_results": {"notes": ["Another cut of this face gives 0.76 J/m², as the mean of its two sides."]}, "run_times": {"this_property": ["The learned potential PET-OMat, first guess at the structure, which DFT may not use (6 atoms): 12 s on 4 vCPUs (AMD EPYC).", "The learned potential PET-OMat, screening and relaxations of candidate slabs, 3 runs (at most 112 atoms): from 42 s (1 face) to 2.6 min (12 faces) on 16 vCPUs (AMD EPYC), summing to 4.2 min.", "r²SCAN relaxation in a fixed cell, 5 runs (cell with vacuum): from 15 s (18 atoms, 49 k-points, 4 steps) to 1.8 min (36 atoms, 32 k-points, 4 steps) on 16 vCPUs (AMD EPYC), summing to 5.7 min.", "r²SCAN single point, 6 runs: from 26 s (12 atoms, 780 k-points) to 2.4 min (60 atoms, 40 k-points, cell with vacuum) on 16 vCPUs (AMD EPYC), summing to 8.3 min.", "r²SCAN single point, 4 runs: from 17 s (6 atoms, 1,500 k-points) to 62 s (6 atoms, 1,560 k-points) on 4 vCPUs (AMD EPYC), summing to 2.8 min.", "Together these used 5.1 vCPU-hours.", "These runs were for 5 cuts of its faces together."]}}